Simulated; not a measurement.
{"property": "capture of carriers at a defect's level", "host": "α-Al₂O₃", "formula": "Al2O3", "space_group": "R-3c", "defect": "Zn on a site of Al next to Zn on a site of Al", "symbol": "Zn_Al–Zn_Al", "level": "(-1/-2)", "series": ["Capture at the levels of Zn_Al–Zn_Al in α-Al₂O₃", "Capture at the (-1/-2) level of Zn_Al in α-Al₂O₃, alone and with a neighbouring defect"], "method": "Every value is calculated by DFT, and not measured, in our plane-wave PAW DFT code. Each is under its method's name: the screened hybrid HSE06; DD-r²SCAN, which is r²SCAN with a share of 1/ε∞ = 0.322 of unscreened exact exchange; the middle-range hybrid HISS; or plain r²SCAN, whose gap is too narrow. The cell has 190 sites, on r²SCAN's lattice, with one mean-value k-point and smooth cutoffs centred on 510 eV (HSE06 and HISS) and 540 eV (DD-r²SCAN and r²SCAN). Each charge's start came from a search of many sites, shapes and spins in r²SCAN and HSE06, on an earlier build. HSE06 relaxed those starts. To find two states that a downhill path joins, one charge's structure is then given the other charge and relaxed. Each method relaxed both states at those spins, and followed each along the line through the minima, with closed shells kept unpolarised. Lower electronic states were searched for at both minima's structures, and not at the other points. The points take a looser SCF tolerance than the default, which moved a test's energy by under 0.2 meV. Where the carrier leaves its orbital on the defect, the difference of the two curves is extended as a straight line. Levels have Kumagai and Oba's correction (Phys. Rev. B 89, 195205), and count from that method's own band edges. The ions beyond the cell are added, as a second vibration that a point charge displaces, to the relaxation energies, Huang–Rhys factors, light, barriers and cross-sections. Cross-sections follow Alkauskas, Yan and Van de Walle (Phys. Rev. B 90, 075202), on each method's anharmonic curves. All take HSE06's electron–phonon coupling with the bands within 26 meV of the edge, uncorrected for the cell's charge, and a point charge's Sommerfeld factor at HSE06's harmonic mean mass. That analysis is by our own code. There is no spin–orbit coupling, dispersion term, vibrational entropy or narrowing of the gap by vibrations.", "lab_check": {"result": "This kind missed most of the marks that were set before it was compared with measurements. Only its levels passed. The figures are HSE06's, mostly for Si, Ge and GaN, and no gate oxide or silicon nitride was checked.", "levels": "Passed in HSE06 and DD-r²SCAN, and missed in the other two. 55 of 57 were found, and missed by 0.13 eV on average (10% of the gap), and by up to 0.67. DD-r²SCAN's missed by 0.13, HISS's by 0.18 and r²SCAN's by 0.28. Differences within a host missed by 0.14 eV, which is 90% of their mean size, though those over 0.2 eV had the right sign in 93% of pairs. The only three in oxides (Ga₂O₃ and ZnO) were all about 0.4 eV too shallow (34 to 71% of their depth). HSE06's gaps of GaN and AlN are 8% too narrow, and the other hybrids' 5 to 16% too wide. Oxides' gaps may be further off.", "relaxation_energies": "Missed. 20 were too large by 0.17 eV on average (53% of the measured mean), as an offset and not a factor, and the other hybrids' were larger still. In GaN about 0.07 eV of that comes from how the measured ones are defined. Changes within a host were good to 28%, and those over 0.1 eV had the right sign in 96% of pairs. Ten phonon energies were 37% too low, largely as they leave out the ions beyond the cell.", "light": "Missed. All 16 energies were too low, by 0.45 eV on average (17%; DD-r²SCAN's missed by 12% and HISS's by 11%) and by up to 1.3 in ZnO, though changes over 0.2 eV within a host all had the right sign. Ten widths in GaN were within 11% on average, but their order was unreliable.", "cross_sections": "Missed badly. 30 of 44 got a value. The 16 that release under three times their relaxation energy were off by a median factor of 10, and by up to 10⁵. The other 14 were off by a median factor of about 6,000, and by up to 10¹⁰ or more, nearly all too low, as were all 7 at attractive centres.", "barriers": "Missed. The cross-sections' own had a value for only 11, which missed by 0.02 eV on average, or as much as their size. Of the 16 classical barriers on the curves, 8 were under 0.1 eV, and the rest were 0.12 to 2.3 eV. So a high barrier or a small cross-section here doesn't show that the real capture is slow."}, "known_error": "A random sample, of 69 levels of 25 defects, was repeated in HSE06 in a cell about twice as large, at one k-point. In gaps over 2 eV the levels moved by 0.3% of the gap on average, the relaxation energies by 1.5% of their mean and the barriers by 5% of theirs. In narrower gaps those were 1.3%, 7% and 27%, the last mostly in a few cases. Cross-sections typically moved under twofold, but at worst by over 10⁵ (in Ge). By the later, fuller set of those repeats, about one in nine distances between the minima, and one in seven Huang–Rhys factors, moved by 10% or more. Searching 26 crossings in all coordinates changed their barriers by about 20% of their mean, and lowered 5 by over 0.1 eV. In a small cell, VASP's HSE06 repeated 172 sums of the two relaxation energies to 0.3% of their mean in the wider gaps, and to 0.5% in the narrower. In one more it ended in another electronic state, and was 55% higher. A barrier that rests on an extended curve is rough. Searching 61 defects again, with three times the random moves, found a lower state at 7 of their 183 stable charges (4%).", "definitions": "Q is the mass-weighted distance along the straight line from the higher charge's minimum (x = 0) to the lower's (x = 1). A charge's relaxation energy is its energy at the other's structure above its own minimum. Its phonon energy is from the cell's curvature along Q about that minimum, and its Huang–Rhys factor counts the phonons in its relaxation. A barrier on the curves is the least classical energy at which the two states meet, with the carrier at its band's edge. Tunnelling or a crossing off the line can make a real activation energy far lower, and a repulsive centre's field adds to it. Marcus's is (released − λ)²/4λ, for the mean relaxation energy λ, where the two are within twofold. A capture is inverted if it releases more than the final charge's relaxation energy. Light's energies are vertical ones, between the level and that band's edge. They're given where they lie in the gap and both charges keep the carrier on the defect, and don't show that it glows. A width is at half height, for a Gaussian. It takes one vibration along the line for all those in the cell, and so is narrower than they would give wherever soft and stiff ones both take part. A cross-section is for direct capture by many phonons alone, into one final structure, and is the coefficient over √(3kT/m), with the density-of-states mass. It leaves out capture through excited or hydrogen-like states, other vibrations, Auger capture and light, so a real one can be far larger. The carrier is taken to be in its band, though many oxides trap holes by themselves. A host's atom between the sites, with an empty site beside it, has sometimes just swung aside by about 1 Å, with its bonds whole. A small v is a vacancy.", "notes_with_values_in_HSE06_unless_they_name_another_method": ["Some of these results are doubtful; see the notes after them."], "band_gap_eV": {"HSE06": 8.11, "DD-r²SCAN": 10.15, "HISS": 9.45, "r²SCAN": 7.15}, "level_above_valence_band_eV": {"HSE06": 1.73, "DD-r²SCAN": 2.63, "HISS": 2.11, "r²SCAN": 1.46}, "distance_between_the_minima_u½Å": {"HSE06": 1.15, "DD-r²SCAN": 1.73, "HISS": 1.69, "r²SCAN": 1.07}, "longest_move_of_an_atom_Å": {"HSE06": 0.08, "DD-r²SCAN": 0.14, "HISS": 0.13, "r²SCAN": 0.09}, "part_of_each_relaxation_energy_from_ions_beyond_the_cell_eV": 0.39, "states": [{"charge": -1, "net_spin_μB": 1, "structure_in_HSE06": "One Zn lies on a 6-fold site of Al, with 6 O at 1.93 to 2.16 Å. One Zn lies on a 6-fold site of Al, with 6 O at 1.92 to 2.16 Å. Those two atoms are 3.55 Å apart.", "relaxation_energy_eV": {"HSE06": 0.8, "DD-r²SCAN": 1.08, "HISS": 1.03, "r²SCAN": 0.69}, "phonon_energy_meV": {"HSE06": 52, "DD-r²SCAN": 47, "HISS": 47, "r²SCAN": 47}, "Huang_Rhys_factor": {"HSE06": 11.0, "DD-r²SCAN": 18.0, "HISS": 17.0, "r²SCAN": 9.9}}, {"charge": -2, "net_spin_μB": 0, "structure_in_HSE06": "One Zn lies on a 6-fold site of Al, with 6 O at 1.90 to 2.22 Å. One Zn lies on a 6-fold site of Al, with 6 O at 1.95 to 2.21 Å. Those two atoms are 3.47 Å apart.", "relaxation_energy_eV": {"HSE06": 0.91, "DD-r²SCAN": 1.43, "HISS": 1.39, "r²SCAN": 0.75}, "phonon_energy_meV": {"HSE06": 58, "DD-r²SCAN": 55, "HISS": 56, "r²SCAN": 51}, "Huang_Rhys_factor": {"HSE06": 13.0, "DD-r²SCAN": 22.0, "HISS": 21.0, "r²SCAN": 11.0}}], "electron_capture": {"reaction": "Zn_Al–Zn_Al(-1) + e⁻ → Zn_Al–Zn_Al(-2)", "centre": "repulsive", "energy_released_eV": {"HSE06": 6.39, "DD-r²SCAN": 7.52, "HISS": 7.34, "r²SCAN": 5.69}, "barrier_on_the_curves_eV": {"HSE06": "over 2.5", "DD-r²SCAN": "over 2.5", "HISS": "over 2.5", "r²SCAN": "over 2.5"}, "Marcus's_barrier_eV": {"HSE06": "over 2.5", "DD-r²SCAN": "over 2.5", "HISS": "over 2.5", "r²SCAN": "over 2.5"}, "emitted_light_eV": {"HSE06": 5.47, "DD-r²SCAN": 6.09, "HISS": 5.95, "r²SCAN": 4.94}, "its_width_at_0_K_eV": {"HSE06": 0.64, "DD-r²SCAN": 0.75, "HISS": 0.75, "r²SCAN": 0.59}, "absorbed_light_that_frees_the_carrier_eV": {"HSE06": 7.18, "DD-r²SCAN": 8.6, "HISS": 8.37, "r²SCAN": 6.38}, "doubts_on_the_cross_section": "In HSE06 the capture releases over three times its relaxation energy, where one vibration gives far too little, and other routes usually take over. The coupling along the line is very weak, as it is where symmetry forbids it, so other vibrations, or a band just past the edge, may carry the capture.", "direct_multiphonon_cross_section_at_300_K_cm²": {"HSE06": "under 1e-24", "DD-r²SCAN": "under 1e-24", "HISS": "under 1e-24", "r²SCAN": "under 1e-24"}, "in_HSE06": {"coupling_eV_per_u½Å": 0.0007, "coupling_taken_at": "Zn_Al–Zn_Al(-2)", "Sommerfeld_factor_at_300_K": 0.011}}, "hole_capture": {"reaction": "Zn_Al–Zn_Al(-2) + h⁺ → Zn_Al–Zn_Al(-1)", "centre": "attractive", "energy_released_eV": {"HSE06": 1.73, "DD-r²SCAN": 2.63, "HISS": 2.11, "r²SCAN": 1.46}, "barrier_rests_on_an_extended_curve_in": "DD-r²SCAN", "Marcus's_barrier_eV": {"HSE06": 0.22, "DD-r²SCAN": 0.38, "HISS": 0.17, "r²SCAN": 0.19}, "emitted_light_eV": {"HSE06": 0.93, "DD-r²SCAN": 1.55, "HISS": 1.07, "r²SCAN": 0.77}, "its_width_at_0_K_eV": {"HSE06": 0.57, "DD-r²SCAN": 0.58, "HISS": 0.58, "r²SCAN": 0.55}, "absorbed_light_that_frees_the_carrier_eV": {"HSE06": 2.64, "DD-r²SCAN": 4.06, "HISS": 3.49, "r²SCAN": 2.21}, "doubts_on_the_cross_section": "With the coupling at Zn_Al–Zn_Al(-2) instead, HSE06 gives 1.8e-17 cm². An attractive centre often captures much faster through its hydrogen-like states.", "direct_multiphonon_cross_section_at_300_K_cm²": {"HSE06": 1.8e-15, "DD-r²SCAN": 3.1e-18, "HISS": 8.1e-16, "r²SCAN": 6e-15}, "its_range_among_the_hybrids_in_decades": 2.8, "in_HSE06": {"coupling_eV_per_u½Å": 0.045, "coupling_taken_at": "Zn_Al–Zn_Al(-1)", "Sommerfeld_factor_at_300_K": 31.0, "coefficient_at_300_K_cm³_per_s": 1.4e-08, "cross_section_cm²": {"150 K": 2.9e-15, "450 K": 1.8e-15}, "its_activation_energy_near_300_K_eV": -0.01}}, "agreement_between_methods": {"the_level_lies": {"in the gap's lower half": "HSE06, DD-r²SCAN, HISS and r²SCAN"}, "the_lower_barrier_on_the_curves_is": {"the hole's": "HSE06, DD-r²SCAN, HISS and r²SCAN"}, "the_electron's_capture_is": {"inverted": "HSE06, DD-r²SCAN, HISS and r²SCAN"}, "the_hole's_capture_is": {"inverted": "HSE06, DD-r²SCAN, HISS and r²SCAN"}, "range_of_λ_among_the_hybrids_as_percent_of_its_mean": 36}, "atoms_in_HSE06": {"orbital_that_takes_the_carrier": "By Löwdin's projections at x = 0.5 and one k-point, which can make like atoms differ, it has 38% on O6 (mostly p), 13% on O8 (mostly p), 7% on O9 (mostly p), 7% on Zn2 (mostly d) and 5% on O1 (mostly p), and 1% on the half of the atoms that is furthest from the defect.", "bonds_and_near_distances_that_change_most_Å_from_-1_to_-2": ["O7–Zn1 2.108 → 2.197", "O6–Al1 1.957 → 1.870", "Al2–O6 1.860 → 1.780", "O8–Zn2 2.138 → 2.212", "O9–Zn1 2.143 → 2.216", "Al2–O12 1.928 → 2.001"], "columns": "atom | place at x = 0, in Å from the defect's middle | move to x = 1, in Å | moments at x = 0 and 1, in μB | Bader charges likewise", "nearest_atoms": ["Zn1 | 0.02 -1.40 -1.09 | -0.02 0.04 0.07 | 0.05 0.00 | 1.41 1.37", "Zn2 | -0.02 1.40 1.09 | -0.01 -0.02 0.02 | 0.09 0.00 | 1.43 1.38", "O1 | 0.77 2.98 1.84 | 0.01 0.02 0.00 | 0.04 0.00 | -1.61 -1.64", "O2 | 1.79 -1.50 -0.33 | 0.01 -0.01 0.00 | 0.00 0.00 | -1.64 -1.64", "O4 | 0.98 -0.11 1.82 | 0.02 -0.02 0.01 | 0.02 0.00 | -1.62 -1.65", "O5 | -1.81 1.25 1.84 | -0.02 0.01 0.02 | 0.03 0.00 | -1.62 -1.65", "O6 | -0.86 0.22 -0.40 | 0.00 0.01 -0.01 | 0.44 0.00 | -1.21 -1.57", "O7 | 0.77 -2.67 -2.60 | 0.00 -0.01 0.00 | 0.01 0.00 | -1.66 -1.68", "O8 | -0.74 2.70 -0.44 | 0.00 0.06 -0.02 | 0.12 0.00 | -1.58 -1.68", "O9 | -1.53 -1.37 -2.58 | -0.01 -0.03 -0.05 | 0.07 0.00 | -1.62 -1.69", "O10 | 0.72 -0.04 -2.61 | 0.00 0.00 0.00 | 0.02 0.00 | -1.66 -1.68", "O11 | 1.50 1.35 -0.45 | 0.02 0.01 0.01 | 0.01 0.00 | -1.66 -1.68", "Al1 | 0.01 1.39 -1.69 | -0.03 -0.03 0.07 | 0.00 0.00 | 2.59 2.59", "Al2 | -2.46 0.02 0.53 | 0.07 0.01 -0.05 | 0.01 0.00 | 2.59 2.59", "O12 | -3.90 -0.01 1.81 | 0.01 -0.01 -0.01 | 0.00 0.00 | -1.73 -1.72"]}, "curves_in_HSE06": {"columns": "x | Q in u½Å | the cell's energy in eV above its own minimum, of Zn_Al–Zn_Al(-1) | of Zn_Al–Zn_Al(-2). Brackets mark a point that the curve leaves out, as one charge's electrons are changing their state there or before it, and a dash one that wasn't obtained.", "points": ["-2.41 | -2.78 | 2.606 | 5.843", "-1.78 | -2.05 | 1.405 | 3.911", "-1.18 | -1.36 | 0.606 | 2.416", "-0.58 | -0.67 | 0.145 | 1.284", "0.00 | 0.00 | 0.000 | 0.520", "0.25 | 0.29 | 0.026 | 0.294", "0.50 | 0.58 | 0.104 | 0.131", "0.75 | 0.87 | 0.230 | 0.033", "1.00 | 1.15 | 0.403 | 0.000", "1.52 | 1.75 | 0.893 | 0.144", "2.05 | 2.37 | (1.571) | 0.606", "2.59 | 2.99 | – | 1.408", "3.14 | 3.62 | – | 2.611"]}, "host_crystal": {"primitive_cell_Å": ["-4.7596 0.0000 0.0000", "2.3798 -4.1219 0.0000", "-2.3798 1.3740 4.3321"], "supercell_matrix": [[-2, -3, -1], [0, 2, -1], [3, 0, -1]], "nearest_image_Å": 12.7, "means_over_directions_in_r²SCAN": {"optical_permittivity": 3.1, "static_permittivity": 10.1, "mean_longitudinal_optical_phonon_meV": 108}, "masses_of_one_band_and_valley_in_HSE06": {"electron": {"density_of_states": 0.38, "harmonic_mean": 0.38}, "hole": {"density_of_states": 2.1, "harmonic_mean": 0.9}}}, "notes_on_the_results": {"notes_with_values_in_HSE06_unless_they_name_another_method": ["In the search for starts this pair at -2 lay above its separated parts at every Fermi level, so there it isn't bound, and would last only while they can't move."]}, "run_times": ["HSE06 relaxation and search for lower electronic states in our DFT code, 3 runs (190 atoms): 21 to 27 s each on one H100.", "HSE06 in our DFT code: both charges' relaxations, the points of both curves, and the searches for lower electronic states (190 atoms): 187 s on one H100.", "HSE06 relaxation of the perfect supercell, and band edges in the primitive cell, in our DFT code (190 atoms): 22 s on one H200.", "HSE06 electron–phonon couplings with the band edges in our DFT code (190 atoms): 129 s on one H100.", "DD-r²SCAN in our DFT code: both charges' relaxations, the points of both curves, and the searches for lower electronic states (190 atoms): 223 s on one H100.", "DD-r²SCAN relaxation of the perfect supercell, and band edges in the primitive cell, in our DFT code (190 atoms): 14 s on one H200.", "HISS in our DFT code: both charges' relaxations, the points of both curves, and the searches for lower electronic states (190 atoms): 337 s on one H100.", "HISS relaxation of the perfect supercell, and band edges in the primitive cell, in our DFT code (190 atoms): 28 s on one H200.", "r²SCAN in our DFT code: both charges' relaxations, the points of both curves, and the searches for lower electronic states (190 atoms): 651 s on 32 vCPUs (AMD EPYC 9755).", "r²SCAN relaxation of the perfect supercell, and band edges in the primitive cell, in our DFT code (190 atoms): 12 s on 32 vCPUs (AMD EPYC)."]}